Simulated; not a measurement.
{"formula": "BaAl2Te4", "space_group": "P4/nbm", "property": "infrared spectrum", "method": {"name": "r²SCAN+rVV10, from the harmonic vibrations at Γ and the Born charges, with the response to a field in r²SCAN", "program": "dft", "known_error": "In our tests of r²SCAN on 200 measured infrared and Raman lines of 41 crystals, half of the frequencies were within 1.6% and nine in ten within 7%, soft ones worst, but no intensity was compared with a measurement."}, "notes": ["By symmetry, the optical modes are 2A1g + B1g + 4B2g + 6Eg, seen in Raman spectra alone; 4A2u + 5Eu, seen in infrared spectra alone; and A1u + 2A2g + 2B1u + B2u, seen in neither.", "The lines are at their harmonic, transverse frequencies. Stability away from Γ wasn't calculated. Intensities are areas, averaged over directions and for a mole of the formula as it's written. A relative one has the largest as 100, and is null where symmetry forbids the line. Brackets give the direction of the field that is absorbed. Only the main shares of the kinetic energy are given. A line with no motion named may still stretch bonds.", "The values leave out spin–orbit coupling.", "The remaining notes are on the crystal's structure and ground state.", "The gap in r²SCAN+rVV10 is typically 20 to 30% too narrow, by our tests.", "With spin–orbit coupling a gap in r²SCAN+rVV10 is usually too narrow, so it needn't be nearer the real one than the gap without."], "values": {"infrared_active_lines": 9, "strongest_line_cm-1": 286, "its_intensity_km_per_mol": 944, "total_intensity_km_per_mol": 1822, "highest_polar_longitudinal_frequency_cm-1": 367, "lines": [{"frequency_cm-1": 30, "symmetry": "A2g", "relative_intensity": null, "raman_active": false, "kinetic_energy": "Ba 57%, Te 43%"}, {"frequency_cm-1": 50, "symmetry": "Eg", "relative_intensity": null, "raman_active": true, "kinetic_energy": "Te 69%, Ba 20%"}, {"frequency_cm-1": 60, "symmetry": "B2g", "relative_intensity": null, "raman_active": true, "kinetic_energy": "Te 90%"}, {"frequency_cm-1": 61, "symmetry": "B2u", "relative_intensity": null, "raman_active": false, "kinetic_energy": "Te 100%"}, {"frequency_cm-1": 66, "symmetry": "A2u (∥ c)", "relative_intensity": 3, "raman_active": false, "kinetic_energy": "Ba 74%, Te 23%"}, {"frequency_cm-1": 71, "symmetry": "Eu (⊥ c)", "relative_intensity": 2, "raman_active": false, "kinetic_energy": "Te 63%, Ba 31%"}, {"frequency_cm-1": 76, "symmetry": "Eg", "relative_intensity": null, "raman_active": true, "kinetic_energy": "Te 62%, Ba 31%"}, {"frequency_cm-1": 77, "symmetry": "Eu (⊥ c)", "relative_intensity": 1, "raman_active": false, "kinetic_energy": "Te 84%"}, {"frequency_cm-1": 80, "symmetry": "B1g", "relative_intensity": null, "raman_active": true, "kinetic_energy": "Te 100%"}, {"frequency_cm-1": 83, "symmetry": "A2g", "relative_intensity": null, "raman_active": false, "kinetic_energy": "Te 57%, Ba 43%"}, {"frequency_cm-1": 86, "symmetry": "Eg", "relative_intensity": null, "raman_active": true, "kinetic_energy": "Te 98%"}, {"frequency_cm-1": 87, "symmetry": "A1u", "relative_intensity": null, "raman_active": false, "kinetic_energy": "Te 100%"}, {"frequency_cm-1": 98, "symmetry": "Eg", "relative_intensity": null, "raman_active": true, "kinetic_energy": "Ba 47%, Te 46%"}, {"frequency_cm-1": 104, "symmetry": "Eu (⊥ c)", "relative_intensity": 17, "raman_active": false, "kinetic_energy": "Te 56%, Ba 44%"}, {"frequency_cm-1": 114, "symmetry": "B2g", "relative_intensity": null, "raman_active": true, "kinetic_energy": "Te 91%"}, {"frequency_cm-1": 114, "symmetry": "A2u (∥ c)", "relative_intensity": 0, "raman_active": false, "kinetic_energy": "Te 88%"}, {"frequency_cm-1": 124, "symmetry": "B1u", "relative_intensity": null, "raman_active": false, "kinetic_energy": "Te 100%"}, {"frequency_cm-1": 131, "symmetry": "A1g", "relative_intensity": null, "raman_active": true, "kinetic_energy": "Te 100%"}, {"frequency_cm-1": 147, "symmetry": "B1u", "relative_intensity": null, "raman_active": false, "kinetic_energy": "Te 100%"}, {"frequency_cm-1": 148, "symmetry": "A1g", "relative_intensity": null, "raman_active": true, "kinetic_energy": "Te 100%"}, {"frequency_cm-1": 261, "symmetry": "Eg", "relative_intensity": null, "raman_active": true, "kinetic_energy": "Al 88%", "motion": "stretches Al–Te"}, {"frequency_cm-1": 261, "symmetry": "Eu (⊥ c)", "relative_intensity": 0, "raman_active": false, "kinetic_energy": "Al 89%", "motion": "stretches Al–Te"}, {"frequency_cm-1": 286, "symmetry": "A2u (∥ c)", "relative_intensity": 100, "raman_active": false, "kinetic_energy": "Al 90%", "motion": "stretches Al–Te"}, {"frequency_cm-1": 286, "symmetry": "B2g", "relative_intensity": null, "raman_active": true, "kinetic_energy": "Al 89%", "motion": "stretches Al–Te"}, {"frequency_cm-1": 312, "symmetry": "Eu (⊥ c)", "relative_intensity": 68, "raman_active": false, "kinetic_energy": "Al 86%", "motion": "stretches Al–Te"}, {"frequency_cm-1": 332, "symmetry": "Eg", "relative_intensity": null, "raman_active": true, "kinetic_energy": "Al 87%", "motion": "stretches Al–Te"}, {"frequency_cm-1": 352, "symmetry": "B2g", "relative_intensity": null, "raman_active": true, "kinetic_energy": "Al 92%", "motion": "stretches Al–Te"}, {"frequency_cm-1": 365, "symmetry": "A2u (∥ c)", "relative_intensity": 2, "raman_active": false, "kinetic_energy": "Al 94%", "motion": "stretches Al–Te"}]}, "structure": {"origin_choice": 2, "cell": {"a": 8.551, "c": 6.709}, "sites": [["Ba", "2a", 0.25, 0.25, 0], ["Al", "2c", 0.75, 0.25, 0], ["Al", "2d", 0.75, 0.25, 0.5], ["Te", "8m", 0.0821, 0.9179, 0.2513]], "relaxed_in": "r²SCAN+rVV10", "starting_structure": "a measured one from the Crystallography Open Database"}, "ground_state": {"method": "r²SCAN+rVV10", "program": "dft", "energy_above_hull_meV_per_atom": 0, "magnetic_order": "none"}, "notes_on_the_results": {"notes": ["The Born charges, as means over directions and each element's atoms, are 2.60 for Ba, 2.38 for Al and −1.84 for Te."]}, "run_times": {"this_property": ["r²SCAN+rVV10 finite-difference Γ-point phonons with their ground state (14 atoms, 36 k-points): 67 s on 16 vCPUs (AMD EPYC).", "r²SCAN DFPT permittivity and Born charges with their ground state (14 atoms, 36 k-points, 36-point k-mesh for the density and further k-points of its own for the field's response): 49 s on 16 vCPUs (AMD EPYC).", "Together these used 31 vCPU-minutes."]}}